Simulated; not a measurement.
{"formula": "NaB3SeO7", "space_group": "P2_1/c", "property": "spin–orbit splittings at the band edges", "method": {"name": "r²SCAN with spin–orbit coupling", "program": "dft", "known_error": "In our tests on 11 semiconductors with no atom heavier than tellurium, r²SCAN's split-off energies were typically 5% under the measured ones (in Carrier and Wei, arXiv:cond-mat/0403409), while its gaps are usually too narrow, and its spin splittings have had only one test against measurement (Sakano et al., arXiv:1205.3005)."}, "notes": ["The bands, and so the gap, were made self-consistent with spin–orbit coupling, with no atom moved.", "The crystal has an inversion, which with time reversal keeps every level twofold, so no band's spins are split.", "Coordinates of k are in the reciprocal axes of the conventional cell.", "The remaining notes are on the crystal's structure and ground state.", "The gap in r²SCAN is typically 20 to 30% too narrow, by our tests."], "values": {"r²SCAN_gap_without_the_coupling_eV": 5.0, "r²SCAN_gap_with_the_coupling_eV": 5.0, "valence_top_at": "near k = (0.29, 0, −0.17)", "conduction_bottom_at": "near k = (0.33, 0, −0.42)", "valence_spin_splitting_meV": 0, "valence_spin_splitting_coefficient_α_eV_Å": 0, "conduction_spin_splitting_meV": 0, "conduction_spin_splitting_coefficient_α_eV_Å": 0}, "structure": {"cell": {"a": 4.492, "b": 15.889, "c": 8.665, "beta": 98.53}, "sites": [["Na", "4e", 0.1714, 0.1082, 0.4557], ["B", "4e", 0.0122, 0.2392, 0.7254], ["B", "4e", 0.0134, 0.1817, 0.98], ["B", "4e", 0.174, 0.5947, 0.7498], ["Se", "4e", 0.343, 0.5111, 0.2819], ["O", "4e", 0.0255, 0.5172, 0.7989], ["O", "4e", 0.0578, 0.1911, 0.1393], ["O", "4e", 0.0811, 0.2477, 0.8862], ["O", "4e", 0.0903, 0.6076, 0.5819], ["O", "4e", 0.101, 0.6669, 0.8406], ["O", "4e", 0.3856, 0.5859, 0.1584], ["O", "4e", 0.5001, 0.58, 0.793]], "relaxed_in": "r²SCAN", "starting_structure": "a calculated one from the Materials Project"}, "ground_state": {"method": "r²SCAN", "program": "dft", "energy_above_hull_meV_per_atom": 0, "magnetic_order": "none"}, "notes_on_the_results": {"notes": ["Without the coupling, neither edge is a threefold level that lies clear of the other bands, so no split-off energy is given."]}, "run_times": {"this_property": ["r²SCAN+SOC single point with band energies (48 atoms, 16 k-points, with a search for the band edges over many further k-points): 34 s on 16 vCPUs (AMD EPYC)."]}}